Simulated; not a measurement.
{"formula": "Nd2B8O15", "space_group": "P2/c", "property": "effective masses", "method": {"name": "r²SCAN without spin–orbit coupling or phonons, as the bare bands' conductivity masses, averaged over each edge's carriers at 300 K", "program": "Our DFT code and BoltzTraP2 26.3.1"}, "notes": ["A carrier's mass is the harmonic mean over directions.", "The distance to the next band is the least at one k-point, among the states within 0.1 eV of the edge.", "Real 4f levels, which are left out, can lie within the gap, and then take the place of a band edge.", "Values are capped at 50 mₑ. A heavier mass is only rough, and the interpolation's noise can make it far too light.", "Coordinates of k are in the reciprocal axes of the conventional cell.", "The remaining notes are on the crystal's structure and ground state.", "Nd is calculated as trivalent, with its 4f electrons held in the core, so their moment and levels are left out. Its PAW file is pslibrary's, regenerated with an added f projector that was set by agreement with VASP.", "The gap in r²SCAN is usually too narrow, but the 4f levels that are left out, above all Pr's and Tb's, can really lie inside a wide gap, and make the real one narrower still."], "caution": "Some of these results are doubtful; see the notes after them.", "structure": {"cell": {"a": 9.115, "b": 4.199, "c": 12.467, "beta": 116.95}, "sites": [["Nd", "4g", 0.1417, 0.2391, 0.4476], ["B", "4g", 0.1059, 0.2854, 0.7037], ["B", "4g", 0.283, 0.2294, 0.234], ["B", "4g", 0.4057, 0.2844, 0.8734], ["B", "4g", 0.4126, 0.2078, 0.0852], ["O", "2e", 0, 0.8531, 0.25], ["O", "4g", 0.0253, 0.2433, 0.5777], ["O", "4g", 0.1397, 0.3774, 0.2358], ["O", "4g", 0.2768, 0.1206, 0.7628], ["O", "4g", 0.2853, 0.2749, 0.1213], ["O", "4g", 0.3372, 0.3108, 0.9587], ["O", "4g", 0.4279, 0.3761, 0.3389], ["O", "4g", 0.4413, 0.1302, 0.5883]], "relaxed_in": "r²SCAN", "starting_structure": "a calculated one from the Materials Project"}, "values": {"electron_mass_mₑ": 2.7, "electron_masses_by_direction_mₑ": {"along b": 2.0, "normal to the ab plane": 2.3, "along a": 5.5}, "electron_density_of_states_mass_mₑ": 2.7, "effective_density_of_conduction_states_at_300_K_per_cm3": 1.1e+20, "conduction_bottom_at": "zone-boundary point k = (0.5, 0, 0)", "distance_to_the_next_conduction_band_eV": 0.03, "hole_mass_mₑ": 4.4, "hole_masses_by_direction_mₑ": {"along c": 1.8, "along b": 8.2, "normal to the bc plane": "over 50"}, "hole_density_of_states_mass_mₑ": 7.0, "effective_density_of_valence_states_at_300_K_per_cm3": 4.6e+20, "valence_top_at": "Γ", "distance_to_the_next_valence_band_eV": 0.1}, "ground_state": {"method": "r²SCAN", "program": "our DFT code", "energy_above_hull_meV_per_atom": 10, "magnetic_order_without_4f_moments": "none"}, "notes_on_the_results": {"notes": ["The valence band comes within 0.02 eV of its top at the zone-boundary point k = (0.5, 0, 0) too.", "Holes, whose edge lies at Γ: 1.78 mₑ along c, 8.25 along b and 280 normal to the bc plane, with a harmonic mean of 4.36. Their band comes within 0.02 eV of that edge at the zone-boundary point k = (0.5, 0, 0), where the gap counts as direct. Their density-of-states mass, with all bands and valleys, is 6.97 mₑ. At the edge's own wavevector, the next band lies 0.31 eV lower. Among the states within 0.1 eV of the edge, that vertical distance falls to about 0.10 eV."], "on_the_method": {"known_error": "We have no test on bands as narrow as its holes', whose masses depend strongly on the functional, and whose real carriers often hop as small polarons."}}, "run_times": {"this_property": ["Our DFT code, r²SCAN single point with band energies, 6 runs (50 atoms, 24 k-points): from 16 s (bands at 39 k-points) to 57 s (bands at 320 k-points) on 16 vCPUs (AMD EPYC), summing to 4.0 min.", "BoltzTraP2, band interpolation and Boltzmann transport (50 atoms, 10 bands, 766 irreducible k-points): 16 s on 4 vCPUs (Intel Xeon).", "Together these used 65 vCPU-minutes."]}}